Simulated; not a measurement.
{"formula": "Mn2Cu3Ge", "space_group": "P6_3/mmc", "property": "plasma frequency and Fermi velocity", "method": {"name": "r²SCAN", "program": "The DFT code and BoltzTraP2 26.3.1", "known_error": "In our tests on 28 metals, its plasma frequencies missed the measured ones by 13% in the median and were mostly too high, most of all in the magnets Fe and FeSn, at 1.7 and 2.6 times the measured."}, "notes": ["BoltzTraP2 interpolated the bands from 780 irreducible k-points. The sums over the Fermi surface are at 300 K, without spin–orbit coupling, averaged over magnetic domains. The plasma frequency is Drude's, unscreened. All electrons are taken to have one mean free path λ, which isn't calculated. Correlations that make electrons heavier are left out.", "These are the figures of the magnetic order that is given, and can change much with that order.", "The remaining notes are on the crystal's structure and ground state.", "r²SCAN can give a metal moments that are too large, or that the real one lacks, and can choose the wrong order.", "r²SCAN's large moments on Mn made several metals' volumes over 5% too large in our tests."], "caution": "The crystal's structure or ground state is in some doubt; see the notes after the results.", "values": {"plasma_frequency_eV": 3.09, "rms_fermi_velocity_1e5_m_per_s": 3.72, "resistivity_times_mean_free_path_1e-16_ohm_m2": 20.9, "lowest_plasma_frequency_eV": 2.99, "highest_plasma_frequency_eV": 3.28, "resistivity_times_mean_free_path_along_best_axis_1e-16_ohm_m2": 18.2, "resistivity_times_mean_free_path_along_worst_axis_1e-16_ohm_m2": 22.5}, "structure": {"cell": {"a": 4.882, "c": 7.794}, "sites": [["Mn", "4f", "1/3", "2/3", 0.0624], ["Cu", "6h", 0.8286, 0.6572, 0.25], ["Ge", "2a", 0, 0, 0]], "relaxed_in": "r²SCAN", "starting_structure": "a calculated one from the Materials Cloud three-dimensional crystals database, as copied in the data set Massive Atomic Diversity"}, "ground_state": {"method": "r²SCAN", "program": "dft", "energy_above_hull_meV_per_atom": 0, "magnetic_order": "antiferromagnetic"}, "notes_on_the_results": {"notes": ["The plasma frequency is 2.99 eV in the ab plane and 3.28 along c, with a root mean square of 3.09.", "The resistivity times λ is 22.5 × 10⁻¹⁶ Ω m² in the ab plane and 18.2 along c, with a harmonic mean of 20.9.", "The remaining notes are on the crystal's structure and ground state.", "In its magnetic order, a distortion strains the crystal by up to 0.7% and shifts atoms by up to 0.03 Å, which is averaged out in the structure that is given."]}, "run_times": {"this_property": ["r²SCAN single point with band energies, 14 runs (24 atoms, 280 k-points, spin-polarised): from 53 s (bands at 52 k-points) to 1.9 min (bands at 195 k-points) on 16 vCPUs (AMD EPYC), summing to 20 min.", "BoltzTraP2, band interpolation and Boltzmann transport, 4 runs (24 atoms, 16 bands): from 4 s (52 irreducible k-points) to 7 s (780 irreducible k-points) on 4 vCPUs (AMD EPYC), summing to 21 s.", "Together these used 5.5 vCPU-hours."]}}